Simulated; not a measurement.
{"formula": "Ti3CuO", "space_group": "Cmcm", "property": "electric field gradients and quadrupole couplings", "method": {"name": "r²SCAN", "program": "dft", "known_error": "In our tests on 74 crystals, 83 quadrupole couplings of various elements lay typically 10% from the measured ones, and within 25% four times in five, though small ones can be far off."}, "notes": ["The gradients are for atoms at rest. Vzz is the tensor's principal value of largest size. A coupling is the size of eQVzz/h, for the isotope's tabulated quadrupole moment Q (Stone, IAEA, INDC(NDS)-0833, 2021). A site's number counts its element's sites in the structure's order.", "The remaining notes are on the crystal's structure and ground state.", "r²SCAN binds monovalent Cu in oxides too weakly against divalent Cu and the metal, by about 0.1 eV for each Cu atom in our test against measurement. So it makes Cu₂O unstable against CuO and Cu, though the real one is stable."], "caution": "Some of these results are doubtful; see the notes after them.", "structure": {"cell": {"a": 3.067, "b": 10.353, "c": 8.171}, "sites": [["Ti", "4c", 0, 0.0478, 0.25], ["Ti", "8f", 0, 0.3702, 0.0493], ["Cu", "4c", 0, 0.7468, 0.25], ["O", "4a", 0, 0, 0]], "relaxed_in": "r²SCAN", "starting_structure": "a calculated one, made by putting other elements into a structure from the Materials Project or the Crystallography Open Database and relaxing it with the learned potential PET-OMat"}, "values": {"sites": {"Ti1": {"Vzz_1e21_V_per_m2": -3.7, "asymmetry": 0.08, "isotope": "49Ti", "quadrupole_coupling_size_MHz": 22.1, "highest_NQR_line_MHz": 4.74}, "Ti2": {"Vzz_1e21_V_per_m2": 0.56, "asymmetry": 0.55, "isotope": "49Ti", "quadrupole_coupling_size_MHz": 3.32, "highest_NQR_line_MHz": 0.688}, "Cu": {"Vzz_1e21_V_per_m2": 5.01, "asymmetry": 0.63, "Vzz_axis": "along a", "isotope": "63Cu", "quadrupole_coupling_size_MHz": 26.6, "highest_NQR_line_MHz": 14.2}, "O": {"Vzz_1e21_V_per_m2": -0.88, "asymmetry": 0.69, "isotope": "17O", "quadrupole_coupling_size_MHz": 0.543, "highest_NQR_line_MHz": 0.151}}}, "ground_state": {"method": "r²SCAN", "program": "dft", "energy_above_hull_meV_per_atom": 27, "magnetic_order": "none"}, "notes_on_the_results": {"notes": ["By Löwdin's projections, Cu's d orbitals hold 9.61 electrons, and dxy + dx²−y² − (dxz + dyz)/2 − dz² is −0.03, with z along the axis of Vzz. These counts move charge from anions to cations, so they compare only between sites with like neighbours, and to about 0.03 electron. A positive imbalance makes Vzz more positive, but uneven p orbitals, which aren't counted, often outweigh it.", "At Ti1, Ti2 and O, a coarser mesh of k-points may change the gradient by up to a quarter, or by 0.04 × 10²¹ V/m² where it is small."]}, "run_times": {"this_property": ["r²SCAN single point with electric field gradients, 2 runs (10 atoms): 15 s (1,470 k-points) and 25 s (3,000 k-points) on 16 vCPUs (AMD EPYC).", "r²SCAN single point (10 atoms, 648 k-points): 45 s on 4 vCPUs (AMD EPYC).", "Together these used 14 vCPU-minutes."]}}